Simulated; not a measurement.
{"formula": "NiFe2O4", "space_group": "Imma", "property": "orbital make-up of the electronic states", "method": {"name": "r²SCAN+U (U = 2.4 eV on Ni and 2.5 eV on Fe), with Löwdin's projections of the states", "program": "our DFT code", "known_error": "In our tests on eleven compounds of Cr to Ni, VASP's U, which acts on other orbitals than our DFT code's, gave the d states 1 to 9 points more of the valence edge, in one made the lowest empty state another band's, and moved the d states' centre up by up to 0.4 eV and the anion's p down by up to 0.6 in the five where those were compared, while another choice of orbitals often changes a share by 10 to 60% of itself."}, "notes": ["Our DFT code projects the states on free atoms' orbitals, made orthogonal by Löwdin's method, and our own script averages over energy, so counts and shares are approximate.", "A shell's centre is the mean energy of the middle 80% of its filled states, over all its element's atoms, and its marks are the means around their 10% and 90% points. Its count includes its share of the bonds, so a formally empty shell has one too.", "What a shell has below the lowest energy that is counted, as in the 2s bands of N, O and F, is left out, so its count can be short.", "Energies are from the valence-band top, and states are counted down to −12 eV. A shell may have gaps between its marks, so its centre is a mean and needn't be a level. Weight in a distant band can pull a mark far out, and the centre too.", "The U lowers the filled states of the shell that it acts on and raises the empty ones, so these figures depend on its size.", "The shares of the highest filled and the lowest empty state are means over any states that are degenerate with them. Those within 0.3 eV can differ, since a flatter band nearby can outweigh that state.", "The rest of the states lies in shells that aren't named, such as most elements' outer s, or in no orbital, as between the atoms. Most metals' empty p shells aren't projected on, so their neighbours' counts and shares take in part of that weight.", "The remaining notes are on the crystal's structure and ground state.", "In our tests on oxides, the gap in r²SCAN with a U missed measured ones by 0.5 eV on average, and was about as often too wide as too narrow.", "r²SCAN+U can choose the wrong magnetic order, or give one to a crystal that really has none."], "values": {"filled_shells": {"Ni 3d": {"electrons_per_atom": 8.2, "centre_eV": -2.71, "lower_mark_eV": -5.4, "upper_mark_eV": -1.0}, "Fe 3d": {"electrons_per_atom": 5.7, "centre_eV": -5.9, "lower_mark_eV": -7.4, "upper_mark_eV": -2.0}, "O 2p": {"electrons_per_atom": 5.2, "centre_eV": -3.47, "lower_mark_eV": -6.5, "upper_mark_eV": -1.1}}, "shares_within_0.3_eV_of_the_valence_band_top_percent": {"O 2p": 72, "Ni 3d": 18, "Fe 3d": 9, "the rest": 1}, "shares_within_0.3_eV_of_the_conduction_band_bottom_percent": {"Fe 3d": 91, "O 2p": 6, "the rest": 2}, "shares_of_the_highest_filled_state_percent": {"O 2p": 78, "Fe 3d": 12, "Ni 3d": 10, "the rest": 1}, "shares_of_the_lowest_empty_state_percent": {"Fe 3d": 94, "O 2p": 3, "Ni 3d": 1, "the rest": 3}, "other_spins_edge_below_the_valence_band_top_eV": 0.65, "other_spins_edge_above_the_conduction_band_bottom_eV": 0.67, "top_and_bottom_have_opposite_spins": true}, "structure": {"cell": {"a": 5.931, "b": 5.904, "c": 8.333}, "sites": [["Ni", "4a", 0, 0, 0], ["Fe", "4c", 0.25, 0.25, 0.25], ["Fe", "4e", 0, 0.25, 0.6211], ["O", "8h", 0, 0.0145, 0.2481], ["O", "8i", 0.2411, 0.25, 0.0095]], "relaxed_in": "r²SCAN+U (U = 2.4 eV on Ni and 2.5 eV on Fe)", "starting_structure": "a calculated one from the Materials Project"}, "ground_state": {"method": "r²SCAN+U", "program": "our DFT code", "energy_above_hull_meV_per_atom": 0, "magnetic_order": "ferrimagnetic"}, "run_times": {"this_property": ["Our DFT code, r²SCAN+U single point with density of states (14 atoms, 6×6×6 k-mesh, 13×13×13 k-mesh for the density of states, spin-polarised): 47 s on 16 vCPUs (AMD EPYC)."]}}